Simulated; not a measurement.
{"series": "Ions by the loss of Cl from IrCl(PF3)ₙ, in the gas", "what_changes": "the number of PF3 ligands, n", "about": "These values are gathered from the members' own records, and the series may have further members that aren't given here. A pair of members is compared in the methods that have both. The methods disagree on it if two put it in opposite orders, each by more than any stated margin, and it's otherwise too close to tell if one is within that margin. Signs are counted likewise. A percentage is null where the mean size is within the margin. Agreement between methods doesn't show that they're right.", "quantities": [{"quantity": "the threshold at 0 K of dissociative attachment, with the electron on what is lost, in eV", "methods_and_checks": ["A threshold is the least energy that an electron has to bring for the parts at rest, with no barrier or resonance calculated, and a negative one means that the step gives out energy. Single points in PySCF, in a triple-zeta basis with diffuse functions (quadruple zeta for CCSD(T)), on ωB97X-D3(BJ) structures, with a shared spin–orbit shift and, unless the value is vertical, zero-point energy. A member may never have been made. Each ion has the lowest form that any start reached. Other isomers weren't searched for, and may lie lower. Thresholds of attachment aren't checked against measurements."], "members": [{"member": "e⁻ + IrCl → Ir + Cl⁻", "ωB97M-V": 0.02, "PBE0-D3(BJ)": -0.03, "r²SCAN-D4": 0.14, "B2GP-PLYP-D3(BJ)": -0.05, "CCSD(T)": -0.07}, {"member": "e⁻ + IrCl(PF3) → Ir(PF3) + Cl⁻", "ωB97M-V": -0.14, "PBE0-D3(BJ)": -0.05, "r²SCAN-D4": -0.07, "B2GP-PLYP-D3(BJ)": -0.29, "CCSD(T)": -0.3}, {"member": "e⁻ + IrCl(PF3)2 → Ir(PF3)2 + Cl⁻", "ωB97M-V": 0.84, "PBE0-D3(BJ)": 0.93, "r²SCAN-D4": 1.02, "B2GP-PLYP-D3(BJ)": 0.98}], "agreement": {"margin": 0.05, "all methods": {"on_each_member's_sign": {"agree": 1, "disagree": 1, "too_close_to_tell": 1}, "on_each_pair's_order": {"agree": 2, "disagree": 0, "too_close_to_tell": 1}}, "PBE0-D3(BJ) against ωB97M-V": {"on_each_member's_sign": {"agree": 1, "disagree": 0, "too_close_to_tell": 2}, "on_each_pair's_order": {"agree": 2, "disagree": 0, "too_close_to_tell": 1}, "mean_difference": 0.0433, "mean_absolute_difference_as_percent_of_the_mean_size": 23.0, "mean_absolute_difference_in_changes_between_members_as_percent_of_their_mean_size": 14.3}, "r²SCAN-D4 against ωB97M-V": {"on_each_member's_sign": {"agree": 2, "disagree": 0, "too_close_to_tell": 1}, "on_each_pair's_order": {"agree": 3, "disagree": 0}, "mean_difference": 0.123, "mean_absolute_difference_as_percent_of_the_mean_size": 37.0, "mean_absolute_difference_in_changes_between_members_as_percent_of_their_mean_size": 11.2}, "B2GP-PLYP-D3(BJ) against ωB97M-V": {"on_each_member's_sign": {"agree": 2, "disagree": 0, "too_close_to_tell": 1}, "on_each_pair's_order": {"agree": 3, "disagree": 0}, "mean_difference": -0.0267, "mean_absolute_difference_as_percent_of_the_mean_size": 36.0, "mean_absolute_difference_in_changes_between_members_as_percent_of_their_mean_size": 29.6}, "CCSD(T) against ωB97M-V": {"on_each_member's_sign": {"agree": 1, "disagree": 0, "too_close_to_tell": 1}, "on_each_pair's_order": {"agree": 1, "disagree": 0}, "mean_difference": -0.125, "mean_absolute_difference_as_percent_of_the_mean_size": 156.2, "mean_absolute_difference_in_changes_between_members_as_percent_of_their_mean_size": 43.7}}}, {"quantity": "the threshold at 0 K of dissociative ionisation, in eV", "methods_and_checks": ["A threshold is the least energy that an electron has to bring for the parts at rest, with no barrier or resonance calculated, and a negative one means that the step gives out energy. Single points in PySCF, in a triple-zeta basis with diffuse functions (quadruple zeta for CCSD(T)), on ωB97X-D3(BJ) structures, with a shared spin–orbit shift and, unless the value is vertical, zero-point energy. A member may never have been made. Each ion has the lowest form that any start reached. Other isomers weren't searched for, and may lie lower. The check that follows covers only the members that are marked as within it. On 16 measured thresholds of dissociative ionisation (of halomethanes, three hydrides and three carbonyls), ωB97M-V is off by a mean of 0.25 eV (2.1%), which passes the limit of 3% that was set beforehand, as do its trends."], "members": [{"member": "e⁻ + IrCl → Ir⁺ + Cl + 2 e⁻", "note": "The methods disagree on the spin of Ir⁺: the triplet is lower in ωB97M-V, by up to 0.13 eV. The relaxed Ir⁺ is taken as the quintet in every method.", "ωB97M-V": 12.47, "PBE0-D3(BJ)": 12.35, "r²SCAN-D4": 12.55, "B2GP-PLYP-D3(BJ)": 12.27, "CCSD(T)": 12.12}, {"member": "e⁻ + IrCl(PF3) → Ir(PF3)⁺ + Cl + 2 e⁻", "ωB97M-V": 11.64, "PBE0-D3(BJ)": 11.7, "r²SCAN-D4": 11.8, "B2GP-PLYP-D3(BJ)": 11.66, "CCSD(T)": 11.62}, {"member": "e⁻ + IrCl(PF3)2 → Ir(PF3)2⁺ + Cl + 2 e⁻", "ωB97M-V": 11.94, "PBE0-D3(BJ)": 11.99, "r²SCAN-D4": 12.13, "B2GP-PLYP-D3(BJ)": 12.05}], "agreement": {"margin": 0.05, "all methods": {"on_each_member's_sign": {"agree": 3, "disagree": 0}, "on_each_pair's_order": {"agree": 3, "disagree": 0}}, "PBE0-D3(BJ) against ωB97M-V": {"on_each_member's_sign": {"agree": 3, "disagree": 0}, "on_each_pair's_order": {"agree": 3, "disagree": 0}, "mean_difference": -0.00333, "mean_absolute_difference_as_percent_of_the_mean_size": 0.6, "mean_absolute_difference_in_changes_between_members_as_percent_of_their_mean_size": 21.7}, "r²SCAN-D4 against ωB97M-V": {"on_each_member's_sign": {"agree": 3, "disagree": 0}, "on_each_pair's_order": {"agree": 3, "disagree": 0}, "mean_difference": 0.143, "mean_absolute_difference_as_percent_of_the_mean_size": 1.2, "mean_absolute_difference_in_changes_between_members_as_percent_of_their_mean_size": 13.3}, "B2GP-PLYP-D3(BJ) against ωB97M-V": {"on_each_member's_sign": {"agree": 3, "disagree": 0}, "on_each_pair's_order": {"agree": 3, "disagree": 0}, "mean_difference": -0.0233, "mean_absolute_difference_as_percent_of_the_mean_size": 0.9, "mean_absolute_difference_in_changes_between_members_as_percent_of_their_mean_size": 37.3}, "CCSD(T) against ωB97M-V": {"on_each_member's_sign": {"agree": 2, "disagree": 0}, "on_each_pair's_order": {"agree": 1, "disagree": 0}, "mean_difference": -0.185, "mean_absolute_difference_as_percent_of_the_mean_size": 1.5, "mean_absolute_difference_in_changes_between_members_as_percent_of_their_mean_size": 39.8}}}, {"quantity": "the threshold at 0 K of dissociative attachment, with the electron on what remains, in eV", "methods_and_checks": ["A threshold is the least energy that an electron has to bring for the parts at rest, with no barrier or resonance calculated, and a negative one means that the step gives out energy. Single points in PySCF, in a triple-zeta basis with diffuse functions (quadruple zeta for CCSD(T)), on ωB97X-D3(BJ) structures, with a shared spin–orbit shift and, unless the value is vertical, zero-point energy. A member may never have been made. Each ion has the lowest form that any start reached. Other isomers weren't searched for, and may lie lower. Thresholds of attachment aren't checked against measurements."], "members": [{"member": "e⁻ + IrCl → Ir⁻ + Cl", "note": "ωB97M-V is 0.41 eV from CCSD(T) for this value, so the main value is unsure. The spin–orbit shift, which is only rough for a transition metal's ions, is 0.20 eV for this value.", "ωB97M-V": 2.21, "PBE0-D3(BJ)": 2.08, "r²SCAN-D4": 2.12, "B2GP-PLYP-D3(BJ)": 1.96, "CCSD(T)": 1.8}, {"member": "e⁻ + IrCl(PF3) → Ir(PF3)⁻ + Cl", "note": "ωB97M-V is 0.70 eV from CCSD(T) for this value, so the main value is unsure. The spin–orbit shift, which is only rough for a transition metal's ions, is 0.36 eV for this value. Its own record has more doubts.", "ωB97M-V": 2.5, "PBE0-D3(BJ)": 2.32, "r²SCAN-D4": 2.26, "B2GP-PLYP-D3(BJ)": 1.78, "CCSD(T)": 1.8}, {"member": "e⁻ + IrCl(PF3)2 → Ir(PF3)2⁻ + Cl", "ωB97M-V": 1.75, "PBE0-D3(BJ)": 1.75, "r²SCAN-D4": 1.86, "B2GP-PLYP-D3(BJ)": 1.52}], "agreement": {"margin": 0.05, "all methods": {"on_each_member's_sign": {"agree": 3, "disagree": 0}, "on_each_pair's_order": {"agree": 2, "disagree": 1}}, "PBE0-D3(BJ) against ωB97M-V": {"on_each_member's_sign": {"agree": 3, "disagree": 0}, "on_each_pair's_order": {"agree": 3, "disagree": 0}, "mean_difference": -0.103, "mean_absolute_difference_as_percent_of_the_mean_size": 4.8, "mean_absolute_difference_in_changes_between_members_as_percent_of_their_mean_size": 24.0}, "r²SCAN-D4 against ωB97M-V": {"on_each_member's_sign": {"agree": 3, "disagree": 0}, "on_each_pair's_order": {"agree": 3, "disagree": 0}, "mean_difference": -0.0733, "mean_absolute_difference_as_percent_of_the_mean_size": 6.8, "mean_absolute_difference_in_changes_between_members_as_percent_of_their_mean_size": 46.7}, "B2GP-PLYP-D3(BJ) against ωB97M-V": {"on_each_member's_sign": {"agree": 3, "disagree": 0}, "on_each_pair's_order": {"agree": 2, "disagree": 1}, "mean_difference": -0.4, "mean_absolute_difference_as_percent_of_the_mean_size": 18.6, "mean_absolute_difference_in_changes_between_members_as_percent_of_their_mean_size": 65.3}, "CCSD(T) against ωB97M-V": {"on_each_member's_sign": {"agree": 2, "disagree": 0}, "on_each_pair's_order": {"agree": 0, "disagree": 0, "too_close_to_tell": 1}, "mean_difference": -0.555, "mean_absolute_difference_as_percent_of_the_mean_size": 23.6, "mean_absolute_difference_in_changes_between_members_as_percent_of_their_mean_size": 100.0}}}]}